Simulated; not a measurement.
{"material": "amorphous SiO₂/largely crystalline HfO₂ with an oxide layer of 75% Be and 25% Sr", "family": "dipole layers between amorphous silica and largely crystalline hafnia", "design": {"dopant": "Be", "codopant": "Sr", "share": 25}, "added_cations_1e14_per_cm2": {"Be": 5.44, "Sr": 1.81}, "method": "Learned potentials made this structure. NEP89 quenched the two films, and PET-MAD relaxed them, and then, with every mass set to 25 u, melted the middle of the stack at 5000 K, held it at 3200 K for 4.5 ps, cooled it to 1400 K in 9 ps and then to 100 K, and relaxed it. r²SCAN at 500 eV (PAW, Γ point, dipole correction) then relaxed it for up to 12 steps, towards 0.12 eV/Å. Atoms tagged 0 stayed where the potentials put them, and those tagged 2 moved as one body. The undoped stacks' and crystalline oxides' values were calculated beforehand in the DFT code, with the same PAW files. A threshold shift is the vacuum step of a blank, which is the same stack with a layer of HfO₂, less this stack's.", "check_against_measurements": "This method missed its check: for six elements, differences between mean shifts were 0.32 V off, where 0.25 was allowed and predicting no change gives 0.44. That supports a large change's direction, and not its size. The other quantities are unchecked. No measured shift was compared for Be. Measured with Sr alone, in other stacks: the most negative of five caps of unknown dose (Kirsch et al., Applied Physics Letters, 2008), whose shifts were 0.25 to 0.6 V in size (Sivasubramani et al., VLSI Symposium 2007).", "limits": "There is no silicon channel, gate metal or fixed charge, and the layer was put at the interface by hand. The potentials have no explicit long-range electrostatics. PET-MAD's energies favour large dipoles more than r²SCAN's do, so it probably exaggerates differences between layers. The slab's free faces can set its gap. The melt's height is fixed by an assumed volume for each oxide, which the added thickness mostly repeats.", "note": "This is one small glass. Its step scatters from glass to glass by 0.6 to 1.2 V, depending on the layer, so only the mean of many is a prediction. A state's shares are as the DFT code divides it among the atoms, and another division would give other shares.", "zero_of_the_shifts": "The blank only adds HfO₂ to HfO₂, which should shift nothing, yet its vacuum step lies 0.26 ± 0.05 V from that of the stack with no layer, for an unknown cause. So the zero of these shifts is unsure by about that much, and those from the blank were mostly more negative than the measured ones.", "threshold_shift_of_all_cells_V": {"mean": -0.321, "standard_error": 0.072, "cells": 128, "mean_from_the_stack_with_no_layer": -0.056}, "r2SCAN": {"vacuum_step_hafnia_less_silica_eV": -0.414, "slab_gap_eV": 4.294, "highest_filled_state_shares": {"Si": 0.0, "O": 0.95, "Hf": 0.05, "Be": 0.0, "Sr": 0.0}, "lowest_empty_state_shares": {"Si": 0.33, "O": 0.63, "Hf": 0.02, "Be": 0.01, "Sr": 0.01}, "threshold_shift_V": -1.126, "largest_force_left_eV_per_angstrom": 0.041, "dopants": {"Be": {"effective_coordination_number": 3.32, "oxygen_bond_angstrom": 1.594, "share_of_its_oxygens_on_Si": 0.44, "share_of_its_oxygens_on_Hf": 0.67}, "Sr": {"effective_coordination_number": 5.3, "oxygen_bond_angstrom": 2.55, "share_of_its_oxygens_on_Si": 0.62, "share_of_its_oxygens_on_Hf": 0.54}}, "Si_O_Si_bridges": 43, "oxygens_on_one_Si": 10, "O_O_bonds": 0}, "structure_from_the_learned_potentials": {"cell_angstrom": [10.5, 10.5, 28.0], "elements": "Si O Si O O O O Si Si Si O Si Si O O O O O Si O O O Si Si O O Si O O Si Si O Si O O O O O Si O O Si O O O O O Si Si O O O O Si Si O O O O O O Si Si O O O O Si O Si O O O Hf Hf O Hf Hf O Hf Hf O O O O O O O O O Hf Hf Hf O O O O O O O Hf Hf Hf Hf O O O O Hf O O O Hf O O Hf O O O O O Hf O O O O O Hf O O O O Hf O Hf Hf Hf Hf O O O O O Hf Be O O Sr O O O Be O Be Be O Be Be O Sr", "tags": "1111100100001101100111010101011000010011100001010010110000011100101110112221112112112111112221111212111212121111121222121121221211121111121112211111111111111111", "positions_angstrom": [[5.626, 7.353, 11.224], [6.592, 0.949, 12.08], [1.868, 4.17, 10.77], [4.561, 7.005, 12.392], [7.078, 0.241, 9.663], [4.228, 0.771, 5.991], [3.615, 0.023, 8.346], [8.906, 6.574, 9.255], [8.544, 1.323, 6.107], [1.654, 8.799, 6.611], [7.317, 7.693, 6.088], [6.32, 3.353, 6.143], [4.22, 7.434, 13.924], [4.25, 2.501, 9.542], [10.498, 6.438, 8.532], [6.951, 6.538, 11.703], [9.79, 10.441, 9.852], [3.289, 8.769, 6.442], [4.272, 9.977, 6.961], [4.871, 2.273, 14.194], [0.894, 8.895, 11.329], [5.287, 8.482, 14.52], [1.027, 1.058, 5.822], [5.668, 3.142, 9.081], [3.034, 5.487, 8.008], [4.451, 0.404, 10.907], [7.544, 6.204, 6.731], [9.013, 7.98, 10.085], [8.376, 9.32, 7.971], [3.397, 1.561, 10.525], [9.444, 0.914, 12.682], [3.107, 3.1, 7.117], [0.102, 6.146, 6.952], [7.594, 2.522, 5.558], [7.888, 10.376, 5.691], [0.568, 1.001, 12.679], [9.104, 5.886, 6.424], [1.35, 9.315, 8.153], [9.872, 9.129, 10.884], [8.811, 2.117, 11.779], [8.81, 5.428, 10.391], [2.081, 4.222, 7.652], [1.308, 1.248, 7.428], [0.946, 4.78, 6.645], [2.177, 1.953, 5.044], [0.969, 4.822, 11.899], [8.712, 1.345, 7.751], [6.044, 10.479, 10.916], [7.343, 9.203, 6.691], [6.665, 4.953, 6.15], [2.613, 2.706, 11.531], [1.139, 9.95, 5.564], [6.813, 2.838, 10.16], [4.064, 5.625, 9.307], [8.544, 0.18, 8.875], [5.803, 9.532, 7.083], [6.145, 2.661, 7.622], [0.892, 7.412, 6.303], [7.179, 6.339, 8.31], [8.66, 4.875, 13.135], [1.485, 3.816, 9.2], [7.203, 2.415, 11.682], [2.012, 0.276, 8.539], [4.918, 3.121, 5.306], [3.254, 5.064, 10.626], [10.025, 1.533, 5.462], [2.007, 0.89, 10.01], [8.482, 5.95, 11.936], [5.338, 4.701, 9.003], [3.613, 2.255, 5.817], [4.789, 6.996, 9.844], [6.039, 8.903, 11.21], [1.957, 9.551, 21.107], [8.963, 7.879, 22.237], [0.224, 5.443, 20.629], [0.246, 6.117, 18.57], [8.96, 2.552, 20.02], [8.926, 2.102, 15.872], [8.972, 4.453, 21.134], [5.665, 2.423, 15.955], [5.526, 7.808, 18.609], [7.213, 6.634, 22.365], [7.215, 6.313, 18.747], [8.897, 1.694, 17.957], [5.461, 1.487, 21.811], [3.666, 6.218, 18.662], [0.28, 1.137, 16.104], [5.427, 9.673, 17.115], [2.237, 2.716, 14.256], [5.479, 1.63, 18.034], [3.704, 0.152, 21.644], [7.205, 0.151, 21.656], [5.46, 7.888, 22.231], [7.219, 8.866, 18.842], [3.725, 3.537, 19.604], [2.121, 4.487, 16.76], [1.967, 1.78, 18.096], [3.715, 9.074, 22.947], [7.242, 0.999, 19.838], [8.963, 1.483, 21.827], [0.154, 0.112, 17.905], [1.693, 2.598, 16.198], [3.677, 0.276, 17.89], [3.724, 5.446, 20.627], [9.207, 6.905, 16.538], [1.962, 1.487, 21.809], [8.928, 9.648, 17.205], [1.952, 6.98, 20.43], [3.826, 5.611, 16.697], [3.713, 0.988, 19.817], [0.143, 8.721, 18.851], [0.559, 8.906, 14.601], [1.974, 2.574, 20.029], [5.474, 4.46, 21.124], [8.913, 0.965, 14.182], [0.202, 0.149, 21.654], [5.454, 6.98, 20.425], [3.713, 6.632, 22.368], [6.616, 3.559, 12.628], [0.209, 9.069, 22.956], [3.755, 8.846, 18.878], [7.215, 0.214, 17.93], [7.203, 9.072, 22.956], [5.214, 7.192, 16.745], [1.972, 4.457, 21.126], [0.214, 6.628, 22.374], [7.224, 3.525, 19.582], [7.228, 5.444, 20.627], [0.212, 3.509, 19.606], [2.718, 8.054, 13.895], [1.917, 7.119, 16.537], [5.462, 9.552, 21.095], [1.574, 9.582, 13.092], [0.712, 6.16, 14.497], [0.294, 5.628, 16.451], [8.895, 7.633, 18.394], [5.475, 2.564, 20.0], [1.959, 7.883, 22.236], [7.161, 1.02, 16.088], [7.456, 3.404, 15.188], [0.146, 0.938, 19.798], [8.966, 6.976, 20.429], [8.957, 9.547, 21.11], [1.959, 7.866, 18.484], [0.187, 5.83, 13.034], [1.953, 9.747, 17.459], [2.9, 0.55, 13.323], [8.744, 8.721, 14.724], [9.632, 6.965, 12.468], [5.018, 4.119, 16.686], [4.051, 6.007, 14.677], [1.897, 1.828, 13.014], [9.113, 9.836, 12.201], [7.596, 3.988, 13.767], [1.456, 7.57, 14.921], [10.265, 3.692, 16.073], [3.55, 1.506, 14.442], [5.298, 8.556, 16.03], [3.554, 1.348, 16.079], [4.201, 4.237, 13.035]]}, "structure_after_r2SCAN": {"cell_angstrom": [10.5, 10.5, 28.0], "elements": "Si O Si O O O O Si Si Si O Si Si O O O O O Si O O O Si Si O O Si O O Si Si O Si O O O O O Si O O Si O O O O O Si Si O O O O Si Si O O O O O O Si Si O O O O Si O Si O O O Hf Hf O Hf Hf O Hf Hf O O O O O O O O O Hf Hf Hf O O O O O O O Hf Hf Hf Hf O O O O Hf O O O Hf O O Hf O O O O O Hf O O O O O Hf O O O O Hf O Hf Hf Hf Hf O O O O O Hf Be O O Sr O O O Be O Be Be O Be Be O Sr", "tags": "1111100100001101100111010101011000010011100001010010110000011100101110112221112112112111112221111212111212121111121222121121221211121111121112211111111111111111", "positions_angstrom": [[5.603, 7.365, 11.165], [6.592, 0.928, 12.075], [1.862, 4.181, 10.734], [4.523, 6.998, 12.31], [7.081, 0.242, 9.649], [4.228, 0.771, 5.991], [3.615, 0.023, 8.346], [8.895, 6.556, 9.252], [8.544, 1.323, 6.107], [1.654, 8.799, 6.611], [7.317, 7.693, 6.088], [6.32, 3.353, 6.143], [4.169, 7.428, 13.835], [4.2, 2.523, 9.509], [10.498, 6.438, 8.532], [6.935, 6.574, 11.638], [9.803, 10.437, 9.825], [3.289, 8.769, 6.442], [4.272, 9.977, 6.961], [4.791, 2.24, 14.11], [0.874, 8.866, 11.28], [5.247, 8.46, 14.431], [1.027, 1.058, 5.822], [5.634, 3.143, 9.07], [3.034, 5.487, 8.008], [4.456, 0.447, 10.882], [7.544, 6.204, 6.731], [8.988, 7.975, 10.051], [8.376, 9.32, 7.971], [3.378, 1.581, 10.516], [9.385, 0.913, 12.617], [3.107, 3.1, 7.117], [0.102, 6.146, 6.952], [7.594, 2.522, 5.558], [7.888, 10.376, 5.691], [0.504, 1.0, 12.607], [9.104, 5.886, 6.424], [1.35, 9.315, 8.153], [9.854, 9.114, 10.845], [8.77, 2.132, 11.72], [8.786, 5.402, 10.376], [2.081, 4.222, 7.652], [1.308, 1.248, 7.428], [0.946, 4.78, 6.645], [2.177, 1.953, 5.044], [0.963, 4.856, 11.848], [8.712, 1.345, 7.751], [6.034, 10.49, 10.894], [7.343, 9.203, 6.691], [6.665, 4.953, 6.15], [2.566, 2.727, 11.488], [1.139, 9.95, 5.564], [6.761, 2.811, 10.147], [4.064, 5.634, 9.292], [8.544, 0.18, 8.875], [5.803, 9.532, 7.083], [6.145, 2.661, 7.622], [0.892, 7.412, 6.303], [7.179, 6.339, 8.31], [8.502, 4.906, 13.14], [1.468, 3.813, 9.173], [7.157, 2.41, 11.668], [2.012, 0.276, 8.539], [4.918, 3.121, 5.306], [3.253, 5.06, 10.599], [10.025, 1.533, 5.462], [1.999, 0.883, 10.008], [8.439, 5.941, 11.916], [5.336, 4.707, 8.992], [3.613, 2.255, 5.817], [4.774, 7.019, 9.78], [5.997, 8.917, 11.163], [1.834, 9.493, 20.992], [8.84, 7.821, 22.123], [0.101, 5.385, 20.514], [0.12, 6.066, 18.44], [8.838, 2.501, 19.921], [8.822, 2.092, 15.799], [8.849, 4.395, 21.02], [5.562, 2.389, 15.876], [5.424, 7.772, 18.514], [7.091, 6.576, 22.25], [7.099, 6.27, 18.628], [8.787, 1.653, 17.865], [5.338, 1.429, 21.697], [3.549, 6.185, 18.555], [0.171, 1.119, 16.012], [5.325, 9.653, 17.012], [2.16, 2.705, 14.175], [5.364, 1.599, 17.932], [3.581, 0.094, 21.53], [7.082, 0.093, 21.541], [5.337, 7.83, 22.116], [7.118, 8.828, 18.734], [3.603, 3.493, 19.492], [2.01, 4.466, 16.65], [1.857, 1.747, 17.991], [3.592, 9.016, 22.833], [7.117, 0.952, 19.729], [8.841, 1.425, 21.713], [0.041, 0.066, 17.799], [1.587, 2.574, 16.112], [3.564, 0.244, 17.789], [3.601, 5.388, 20.513], [9.113, 6.879, 16.409], [1.84, 1.429, 21.695], [8.818, 9.606, 17.09], [1.829, 6.922, 20.316], [3.71, 5.595, 16.598], [3.592, 0.949, 19.712], [0.026, 8.678, 18.744], [0.505, 8.902, 14.536], [1.854, 2.525, 19.933], [5.351, 4.402, 21.01], [8.826, 0.978, 14.099], [0.08, 0.091, 21.54], [5.331, 6.921, 20.31], [3.59, 6.574, 22.253], [6.525, 3.543, 12.591], [0.086, 9.011, 22.841], [3.652, 8.825, 18.783], [7.104, 0.176, 17.825], [7.08, 9.014, 22.841], [5.102, 7.173, 16.647], [1.85, 4.399, 21.011], [0.091, 6.57, 22.26], [7.102, 3.476, 19.472], [7.106, 5.386, 20.512], [0.088, 3.459, 19.5], [2.679, 8.075, 13.814], [1.84, 7.111, 16.442], [5.339, 9.494, 20.981], [1.519, 9.585, 13.041], [0.704, 6.17, 14.397], [0.203, 5.604, 16.336], [8.787, 7.578, 18.278], [5.352, 2.515, 19.904], [1.836, 7.825, 22.121], [7.066, 0.991, 15.99], [7.334, 3.398, 15.153], [0.035, 0.887, 19.688], [8.843, 6.918, 20.315], [8.834, 9.489, 20.995], [1.859, 7.844, 18.392], [0.251, 5.896, 12.922], [1.841, 9.716, 17.368], [2.844, 0.559, 13.222], [8.68, 8.662, 14.639], [9.622, 6.94, 12.402], [4.88, 4.092, 16.561], [3.964, 6.008, 14.584], [1.825, 1.816, 12.945], [9.076, 9.826, 12.143], [7.463, 4.002, 13.75], [1.412, 7.572, 14.851], [10.164, 3.677, 15.967], [3.46, 1.507, 14.363], [5.222, 8.534, 15.941], [3.437, 1.308, 15.978], [4.126, 4.22, 13.013]]}, "run_times": ["melt and quench of 2 cells with the learned potential PET-MAD, 64 runs (160 atoms): 2,404 to 5,234 s each on 4 vCPUs (AMD EPYC, Intel Xeon).", "r²SCAN relaxation, 128 runs (160 atoms): 104 to 851 s each on 16 vCPUs (AMD EPYC, Intel Xeon).", "HSE06 single point, 4 runs (160 atoms): 372 to 573 s each on 16 vCPUs (AMD EPYC, Intel Xeon)."]}